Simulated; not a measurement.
{"material": "amorphous HfSiO₄", "defect": "Sn in place of Si", "method": "These results are calculated by density functional theory, in the hybrid HSE06 unless a key names another functional. The film is modelled by 6 periodic cells, with no surface, which were chosen from 8 for a low energy, a wide gap and few dangling bonds. First the learned potential PET-MAD-S 1.6 quenched them from the melt at about 70 K/ps, with springs to keep hot anions from pairing. r²SCAN then aged each by keeping whichever of over 100 local disturbances lowered it, and r²SCAN+rVV10 relaxed it to zero stress. Plain r²SCAN then relaxed its atoms once more. Each site is a random Si atom of a cell. The film only relaxes about the defect, and isn't melted or annealed with it, so an impurity that was there during growth may be bonded otherwise. Our plane-wave PAW DFT code relaxed each charge at fixed volume and spin, first in r²SCAN (500 eV) from distorted starts and from the neighbouring charges' structures, and then in HSE06 (450 eV) from the best of those, at Γ. Spin–orbit coupling and zero-point motion are left out. Charged cells have Kumagai and Oba's correction, and vertical levels that of Gake et al., both in our own code, with the film's dielectric constants from perturbation theory in r²SCAN, at Γ in one to three of its cells.", "known_error": "In our tests, mostly on vacancies, H and main-group guests in oxides and nitrides, a site's thermodynamic level in HSE06 moved by 0.05 eV in VASP at the same structures (root mean square), by 0.2 in a cell four times as large, and by 0.2 with 60% more starts, which moved a mean of six sites by 0.1. Most hardly moved, and a few by 1 eV or more. Those starts moved HSE06's vertical levels by 0.4 eV, and formation energies in both HSE06 and r²SCAN by 0.2, apart from two sites in Si₃N₄. Where we compared them, HSE06's gaps of such cells lay from about 1.5 eV under measured ones (SiO₂ and AlN) to about 1 over (Nb₂O₅), so whether a level near an edge is in a real film's gap isn't settled.", "check_against_measurements": "In HSE06, eleven vertical levels in amorphous oxides were 0.9 eV from measured absorption, photoemission and detrapping energies (root mean square), which misses our bar of 0.6, though an absorption also has the attraction that these leave out. The error in a change was 1.2 eV, against 2.1 for predicting none. HSE06's thermodynamic levels in two silicate glasses failed against redox potentials in melts: under 80% of pairs were in order, and changes were worse than predicting none. A melt compensates each charge and these cells don't, and the errors follow the defect's charge, by about 1 eV for each unit.", "definitions": "A level is the Fermi level at which two relaxed charges are equal in energy, whatever barrier lies between them. A vertical level keeps the atoms of its first charge, and has no attraction between electron and hole. Each method's edges are its own highest filled and lowest empty levels of the same cell with nothing added. They can be tail states, and they and the film's own traps can lie on the miscoordinated atoms that a fast quench leaves. U is the level at which a charge gains an electron less that at which it loses one. It is given only at sites where every carrier is on or beside the defect, and the spin on the Sn changes in both steps with no bond between anions made or broken, so its mean needn't be the difference of the mean levels. A carrier counts as spread if under about half of it lies in a sphere of 15 atoms' volume. So small a cell can't hold a shallow, hydrogen-like state. A state with no unpaired electron is spin-restricted. Each method has its own state of each charge, which is the lowest that it found, except that one with a spread carrier has to be 0.7 eV lower to count, and one with a carrier trapped elsewhere 0.5 eV. Charges that weren't tried can be lower, as the film itself can trap further carriers. A bond is any contact within 0.45 Å of the covalent radii's sum that no third atom bridges at over 80°. Formation energies have the Fermi level at the method's own valence edge, and exchange atoms with grey Sn and Si. They leave out what the glass itself gained, where undoing the defect shows a gain. If the Sn held all the change, its formal valence would be the charge plus 4. An atom's spin or share is that in its Voronoi cell.", "charges_tried": ["+1", "0", "−1", "−2"], "site": "1 of 6", "place_angstrom": [11.12, 5.43, 1.56], "bonds_of_the_Si_that_was_there_in_r2scan": "O at 1.59, O at 1.63, O at 1.63, O at 1.66 Å", "the_host_cells_atoms_by_number_of_bonds_in_r2scan": {"Hf": {"5": 2, "6": 12, "7": 2, "8": 2}, "O": {"2": 36, "3": 31, "4": 5}, "Si": {"4": 17, "5": 1}}, "structure_before_relaxing_made_from_the_r2scan_host": {"lattice_angstrom": [[11.572, 0.355, 0.356], [0.357, 11.033, -0.283], [0.352, -0.285, 11.253]], "positions_angstrom": {"Hf1": [3.25, 3.2, 6.67], "Hf2": [8.77, 5.44, 6.01], "Hf3": [0.59, 6.2, 6.61], "Hf4": [2.67, 8.62, 6.15], "Hf5": [2.84, 6.57, 9.41], "Hf6": [0.67, 9.71, -0.12], "Hf7": [3.5, 2.41, 3.36], "Hf8": [0.32, 1.63, 1.77], "Hf9": [6.57, 3.13, 6.55], "Hf10": [3.47, 0.75, 0.31], "Hf11": [0.49, 3.52, 4.79], "Hf12": [5.27, 6.72, 6.67], "Hf13": [10.59, 7.65, 10.1], "Hf14": [1.68, 0.74, 9.2], "Hf15": [11.48, 4.37, 10.07], "Hf16": [1.31, 0.48, 5.88], "Hf17": [6.05, 4.79, 9.26], "Hf18": [9.54, 1.51, 6.75], "O19": [0.95, 11.45, 3.17], "O20": [2.25, 2.2, 5.0], "O21": [1.36, 9.3, 1.7], "O22": [9.23, 7.22, 6.86], "O23": [10.44, 0.63, 1.52], "O24": [2.72, 4.37, 1.02], "O25": [3.57, 7.61, -0.39], "O26": [12.03, 2.6, 9.55], "O27": [6.79, 7.86, 6.3], "O28": [2.51, 6.87, 7.48], "O29": [1.27, 7.74, 10.05], "O30": [8.77, 8.81, 4.76], "O31": [7.35, 1.3, 6.93], "O32": [4.82, 6.25, 8.56], "O33": [0.79, 5.78, 1.98], "O34": [4.19, 7.6, 5.08], "O35": [7.98, 6.93, 1.69], "O36": [8.7, 7.55, 10.51], "O37": [-0.24, 2.93, 3.08], "O38": [8.14, 6.01, 4.29], "O39": [10.87, 5.4, 5.78], "O40": [4.35, 8.7, 7.47], "O41": [11.38, 2.32, 6.17], "O42": [5.96, 10.83, 7.88], "O43": [2.33, 1.64, 7.45], "O44": [4.88, 3.63, 7.69], "O45": [1.59, -0.82, 7.57], "O46": [10.54, 9.04, 8.75], "O47": [7.94, 2.31, 10.97], "O48": [0.63, 8.27, 6.69], "O49": [7.37, 4.51, 2.29], "O50": [1.61, 0.21, 11.35], "O51": [9.88, 5.38, 2.55], "O52": [4.13, 5.16, 5.46], "O53": [1.75, 9.58, 4.54], "O54": [8.53, -0.8, 2.84], "O55": [9.13, 0.39, 5.13], "O56": [3.86, 10.68, 9.33], "O57": [8.26, 9.83, 7.06], "O58": [7.31, 3.33, 8.68], "O59": [2.26, 4.65, 9.83], "O60": [8.8, 3.46, 6.42], "O61": [4.78, 4.02, 10.45], "O62": [3.35, 6.24, 2.9], "O63": [3.01, 2.12, 10.37], "O64": [1.59, 4.37, 6.51], "O65": [11.44, 6.11, 8.83], "O66": [4.05, 9.95, 0.64], "O67": [9.31, 1.62, 8.73], "O68": [11.15, 5.99, 11.46], "O69": [11.04, 9.53, 3.81], "O70": [12.18, 10.65, 9.55], "O71": [4.76, 1.98, 5.74], "O72": [7.08, 1.96, 2.25], "O73": [11.33, 11.1, 6.94], "O74": [7.05, 5.64, 10.69], "O75": [2.15, 4.15, 3.54], "O76": [9.59, 4.01, 9.84], "O77": [5.38, 1.24, 0.36], "O78": [3.33, -0.32, 5.83], "O79": [6.33, 10.63, 5.29], "O80": [10.3, 9.41, 0.4], "O81": [6.86, 3.3, 4.59], "O82": [6.02, 8.14, 0.68], "O83": [4.99, 3.48, 2.77], "O84": [5.7, 8.91, 9.7], "O85": [4.37, 0.65, 3.6], "O86": [2.46, 1.77, 1.84], "O87": [7.9, 0.17, 0.53], "O88": [1.85, 6.72, 5.0], "O89": [11.48, 3.96, 0.87], "O90": [6.81, 5.27, 6.91], "Si91": [6.59, 3.31, 3.01], "Si92": [7.07, 10.86, 6.71], "Si93": [3.26, 3.67, 10.72], "Si94": [2.26, 5.2, 2.3], "Si95": [9.12, -0.37, 1.41], "Si96": [0.91, 9.81, 3.16], "Si97": [4.96, 9.76, 8.54], "Si98": [8.31, 8.41, 6.26], "Si99": [9.52, 10.05, 4.04], "Si100": [4.74, 8.7, -0.11], "Si101": [7.26, 7.19, 0.26], "Si102": [11.75, 9.94, 8.05], "Si103": [6.94, 1.49, 0.7], "Si104": [8.58, 2.77, 9.56], "Si105": [3.35, 6.29, 4.53], "Si106": [4.61, 0.39, 5.17], "Si107": [8.31, 5.74, 2.7], "Sn108": [11.12, 5.43, 1.56]}}, "gap_in_hse06_ev": 5.88, "gap_in_r2scan_ev": 4.72, "levels": [{"charges": "+1/0", "above_valence_edge_in_hse06_ev": 0.96, "below_conduction_edge_in_hse06_ev": 4.92, "above_valence_edge_in_r2scan_ev": 0.27, "notes_on_hse06": ["Here a carrier lies mainly on the film's atoms beyond the defect's first neighbours at charge +1, in a trap that the film has anyway or that the defect made."]}, {"charges": "0/−1", "above_valence_edge_in_hse06_ev": 3.71, "below_conduction_edge_in_hse06_ev": 2.17, "above_valence_edge_in_r2scan_ev": 2.73}, {"charges": "−1/−2", "above_valence_edge_in_hse06_ev": 2.92, "below_conduction_edge_in_hse06_ev": 2.96, "above_valence_edge_in_r2scan_ev": 2.15}, {"charges": "0/−2", "above_valence_edge_in_hse06_ev": 3.31, "below_conduction_edge_in_hse06_ev": 2.57, "above_valence_edge_in_r2scan_ev": 2.44}], "vertical_levels": [{"from_charge": "0", "to_charge": "−1", "above_valence_edge_in_hse06_ev": 5.64, "below_conduction_edge_in_hse06_ev": 0.23}, {"from_charge": "−1", "to_charge": "0", "above_valence_edge_in_hse06_ev": 1.17, "below_conduction_edge_in_hse06_ev": 4.71}, {"from_charge": "−1", "to_charge": "−2", "above_valence_edge_in_hse06_ev": 4.44, "below_conduction_edge_in_hse06_ev": 1.44}, {"from_charge": "−2", "to_charge": "−1", "above_valence_edge_in_hse06_ev": 1.56, "below_conduction_edge_in_hse06_ev": 4.32}], "u_by_charge_in_hse06_ev": {"−1": -0.79}, "states_in_hse06": [{"charge": "+1", "unpaired_electrons": 1, "carriers": "some trapped elsewhere in the film", "lowest_of_the_charges_tried_at_fermi_levels": "below 0.96 eV", "formation_energy_in_r2scan_ev": 4.02, "correction_included_in_hse06_ev": 0.34, "bonds_of_the_added_Sn": "O at 1.96, O at 2.00, O at 2.03, O at 2.05, O at 2.08 Å", "atoms_with_most_spin": [{"atom": "O67", "spin": 0.7, "from_the_added_atom_angstrom": 5.7, "bonds": "Si at 1.64, Hf at 2.21 Å"}, {"atom": "O76", "spin": 0.25, "from_the_added_atom_angstrom": 4.1, "bonds": "Si at 1.59, Hf at 2.01 Å"}], "unpaired_electrons_tried_in_either_method": [1], "starts": {"HSE06": 3, "r²SCAN": 14}, "largest_force_ev_per_angstrom": 0.025, "relaxed_positions_of_atoms_that_moved_over_0.15_angstrom": {"Hf2": [8.76, 5.28, 5.7], "Hf3": [0.4, 6.08, 6.8], "Hf4": [2.41, 8.54, 6.31], "Hf6": [1.07, 9.44, -0.22], "Hf7": [3.53, 2.72, 3.18], "Hf8": [0.36, 1.58, 1.61], "Hf9": [6.65, 3.03, 6.67], "Hf10": [3.52, 1.04, 0.17], "Hf12": [5.55, 6.51, 6.19], "Hf13": [10.48, 7.47, 10.49], "Hf14": [1.56, 0.6, 8.95], "Hf15": [11.45, 4.28, 10.22], "Hf16": [1.7, 0.49, 5.58], "Hf17": [5.98, 5.06, 9.04], "O19": [1.14, 11.48, 3.16], "O20": [2.44, 2.36, 4.92], "O22": [9.09, 7.05, 6.6], "O23": [10.37, 0.79, 1.65], "O24": [2.76, 4.64, 1.1], "O25": [3.07, 8.41, -0.64], "O27": [6.68, 8.05, 6.18], "O28": [2.25, 6.75, 7.6], "O29": [1.1, 7.35, 10.19], "O31": [7.5, 1.23, 7.12], "O32": [4.97, 6.51, 8.11], "O33": [0.64, 5.98, 2.09], "O34": [4.0, 7.56, 5.26], "O35": [7.34, 6.88, 1.91], "O36": [8.59, 7.65, 10.99], "O37": [-0.36, 3.13, 3.04], "O38": [7.12, 6.0, 4.51], "O40": [3.85, 8.93, 7.66], "O41": [11.5, 2.12, 6.12], "O42": [5.89, 10.75, 7.63], "O45": [1.43, -0.6, 7.22], "O46": [10.22, 8.75, 9.02], "O47": [8.01, 2.36, 11.15], "O48": [0.39, 8.22, 6.86], "O49": [7.6, 4.37, 2.39], "O51": [9.35, 5.76, 3.5], "O52": [3.99, 5.07, 5.34], "O56": [3.86, 11.02, 9.22], "O58": [7.1, 3.31, 8.85], "O59": [1.89, 4.73, 10.0], "O61": [4.26, 5.09, 10.17], "O62": [3.17, 6.43, 3.01], "O63": [3.39, 2.52, 10.42], "O65": [11.22, 6.01, 8.99], "O66": [4.11, 10.28, 0.68], "O67": [9.38, 1.88, 8.86], "O68": [10.65, 5.67, 11.66], "O70": [12.32, 10.25, 9.45], "O71": [4.93, 2.04, 5.94], "O73": [10.74, 10.93, 7.43], "O75": [2.03, 4.26, 3.51], "O78": [3.57, -0.2, 5.57], "O79": [6.57, 10.83, 5.11], "O80": [10.54, 9.48, 0.45], "O82": [5.56, 8.01, 0.51], "O83": [5.16, 3.67, 2.74], "O84": [5.61, 9.16, 9.66], "O85": [4.58, 1.09, 3.56], "O86": [2.49, 1.92, 1.73], "O88": [1.66, 6.69, 5.16], "O89": [11.38, 3.64, 0.88], "O90": [6.97, 5.15, 6.94], "Si93": [3.16, 4.04, 10.77], "Si94": [2.1, 5.42, 2.35], "Si97": [4.82, 9.91, 8.46], "Si98": [8.26, 8.36, 6.12], "Si100": [4.56, 9.03, -0.19], "Si101": [6.96, 7.19, 0.35], "Si102": [11.28, 9.68, 8.26], "Si104": [8.4, 2.89, 9.71], "Si105": [3.14, 6.3, 4.64], "Si106": [4.85, 0.6, 5.07], "Si107": [7.74, 5.84, 3.02], "Sn108": [10.72, 5.09, 2.16]}}, {"charge": "0", "unpaired_electrons": 0, "lowest_of_the_charges_tried_at_fermi_levels": "above 0.96 eV and below 3.31 eV", "formation_energy_in_r2scan_ev": 4.29, "bonds_of_the_added_Sn": "O at 1.96, O at 1.99, O at 2.03, O at 2.04, O at 2.09 Å", "unpaired_electrons_tried_in_either_method": [0], "starts": {"HSE06": 1, "r²SCAN": 12}, "largest_force_ev_per_angstrom": 0.017, "relaxed_positions_of_atoms_that_moved_over_0.15_angstrom": {"Hf2": [8.79, 5.31, 5.71], "Hf3": [0.47, 6.06, 6.8], "Hf4": [2.47, 8.53, 6.3], "Hf6": [1.08, 9.42, -0.22], "Hf7": [3.52, 2.66, 3.2], "Hf8": [0.34, 1.57, 1.62], "Hf10": [3.54, 1.02, 0.17], "Hf12": [5.55, 6.53, 6.28], "Hf13": [10.51, 7.48, 10.45], "Hf14": [1.56, 0.62, 8.99], "Hf15": [11.39, 4.27, 10.22], "Hf16": [1.65, 0.48, 5.64], "Hf17": [6.03, 4.99, 9.08], "O19": [1.12, 11.48, 3.16], "O20": [2.42, 2.32, 4.93], "O22": [9.13, 7.07, 6.62], "O23": [10.37, 0.79, 1.66], "O24": [2.73, 4.6, 1.09], "O25": [3.12, 8.36, -0.62], "O27": [6.71, 8.04, 6.25], "O28": [2.34, 6.7, 7.59], "O29": [1.14, 7.36, 10.15], "O32": [4.99, 6.48, 8.2], "O33": [0.68, 5.97, 2.15], "O34": [4.05, 7.56, 5.23], "O35": [7.42, 6.93, 1.91], "O36": [8.61, 7.64, 10.95], "O37": [-0.33, 3.12, 3.04], "O38": [7.15, 6.03, 4.51], "O40": [3.95, 8.88, 7.63], "O41": [11.5, 2.13, 6.15], "O42": [5.91, 10.77, 7.65], "O45": [1.54, -0.63, 7.28], "O46": [10.26, 8.77, 8.99], "O48": [0.49, 8.17, 6.9], "O49": [7.54, 4.41, 2.36], "O51": [9.36, 5.72, 3.49], "O52": [4.04, 5.08, 5.36], "O56": [3.87, 10.97, 9.23], "O58": [7.18, 3.32, 8.78], "O59": [1.9, 4.73, 9.98], "O61": [4.29, 5.0, 10.18], "O62": [3.23, 6.38, 3.0], "O63": [3.32, 2.47, 10.4], "O65": [11.24, 6.01, 8.97], "O66": [4.11, 10.26, 0.69], "O68": [10.73, 5.73, 11.69], "O70": [12.32, 10.27, 9.46], "O71": [4.92, 2.02, 5.9], "O73": [10.89, 10.84, 7.25], "O78": [3.52, -0.21, 5.56], "O79": [6.51, 10.75, 5.1], "O80": [10.56, 9.47, 0.45], "O82": [5.61, 8.04, 0.55], "O83": [5.11, 3.63, 2.69], "O84": [5.64, 9.16, 9.67], "O85": [4.58, 1.03, 3.54], "O86": [2.48, 1.89, 1.73], "O88": [1.72, 6.68, 5.15], "O89": [11.37, 3.63, 0.89], "O90": [6.98, 5.18, 6.94], "Si93": [3.14, 3.99, 10.75], "Si94": [2.13, 5.38, 2.37], "Si97": [4.85, 9.89, 8.47], "Si100": [4.58, 9.01, -0.17], "Si101": [7.0, 7.21, 0.36], "Si102": [11.34, 9.67, 8.23], "Si105": [3.2, 6.29, 4.63], "Si106": [4.82, 0.57, 5.06], "Si107": [7.76, 5.86, 3.02], "Sn108": [10.75, 5.1, 2.16]}}, {"charge": "−1", "unpaired_electrons": 1, "carriers": "on or beside the defect", "formation_energy_in_r2scan_ev": 7.03, "correction_included_in_hse06_ev": -0.05, "bonds_of_the_added_Sn": "O at 2.01, O at 2.02, O at 2.10, O at 2.28 Å", "atoms_with_most_spin": [{"atom": "Sn108", "spin": 0.52}, {"atom": "O37", "spin": 0.11, "from_the_added_atom_angstrom": 2.3, "bonds": "Hf at 2.02, Hf at 2.10, Sn at 2.28 Å"}, {"atom": "O68", "spin": 0.11, "from_the_added_atom_angstrom": 2.0, "bonds": "Sn at 2.02, Hf at 2.10, Hf at 2.15 Å"}], "unpaired_electrons_tried_in_either_method": [1], "starts": {"HSE06": 1, "r²SCAN": 19}, "largest_force_ev_per_angstrom": 0.021, "relaxed_positions_of_atoms_that_moved_over_0.15_angstrom": {"Hf3": [0.61, 6.07, 6.78], "Hf4": [2.56, 8.49, 6.15], "Hf5": [2.93, 6.38, 9.53], "Hf7": [3.3, 3.01, 2.94], "Hf11": [0.48, 3.41, 4.93], "Hf13": [10.59, 7.41, 10.29], "Hf14": [1.69, 0.65, 8.99], "Hf15": [11.43, 4.2, 10.21], "Hf16": [1.64, 0.47, 5.57], "O20": [2.35, 2.33, 4.82], "O24": [2.71, 3.98, 1.21], "O25": [3.49, 7.86, -0.49], "O28": [2.55, 6.65, 7.54], "O29": [1.24, 7.54, 10.12], "O32": [4.95, 6.4, 8.65], "O33": [0.65, 6.17, 2.44], "O36": [8.67, 7.35, 10.52], "O38": [5.95, 6.57, 3.41], "O39": [10.88, 5.3, 5.91], "O41": [11.47, 2.11, 6.22], "O42": [5.82, 10.81, 7.57], "O43": [2.47, 1.66, 7.35], "O44": [4.85, 3.78, 7.7], "O45": [1.76, -0.7, 7.24], "O46": [10.35, 8.81, 8.92], "O48": [0.65, 8.17, 6.94], "O50": [1.59, 0.16, 11.2], "O51": [8.4, 6.02, 4.27], "O52": [4.56, 5.32, 5.33], "O57": [8.14, 9.84, 6.93], "O58": [7.17, 3.26, 8.77], "O59": [1.91, 4.6, 10.12], "O61": [4.27, 4.61, 10.34], "O62": [3.31, 6.46, 3.02], "O65": [11.36, 5.97, 8.92], "O66": [4.21, 10.05, 0.59], "O68": [10.97, 5.8, 11.58], "O70": [12.28, 10.43, 9.39], "O71": [4.92, 2.08, 5.84], "O73": [10.97, 10.81, 7.09], "O74": [6.96, 5.47, 10.83], "O75": [2.01, 4.45, 3.85], "O78": [3.5, -0.1, 5.27], "O79": [6.43, 10.86, 4.96], "O83": [5.04, 3.86, 2.81], "O84": [5.75, 9.02, 9.58], "O85": [4.55, 1.37, 3.38], "O86": [2.39, 1.55, 1.84], "O88": [1.54, 6.78, 4.97], "O89": [11.37, 3.58, 0.87], "O90": [6.9, 5.29, 7.04], "Si92": [7.01, 10.91, 6.49], "Si93": [3.06, 3.66, 10.88], "Si94": [1.82, 6.04, 3.53], "Si100": [4.78, 8.8, -0.23], "Si102": [11.42, 9.71, 8.15], "Si105": [4.51, 6.44, 4.1], "Si106": [4.78, 0.75, 4.83], "Si107": [7.42, 6.05, 2.98], "Sn108": [10.87, 5.19, 2.13]}}, {"charge": "−2", "unpaired_electrons": 0, "carriers": "on or beside the defect", "lowest_of_the_charges_tried_at_fermi_levels": "above 3.31 eV", "formation_energy_in_r2scan_ev": 9.18, "correction_included_in_hse06_ev": 0.22, "bonds_of_the_added_Sn": "O at 2.07, O at 2.09, O at 2.44 Å", "unpaired_electrons_tried_in_either_method": [0, 2], "starts": {"HSE06": 1, "r²SCAN": 30}, "largest_force_ev_per_angstrom": 0.022, "relaxed_positions_of_atoms_that_moved_over_0.15_angstrom": {"Hf3": [0.64, 6.04, 6.77], "Hf4": [2.55, 8.47, 6.15], "Hf5": [2.93, 6.38, 9.53], "Hf7": [3.27, 3.01, 2.93], "Hf11": [0.47, 3.39, 4.91], "Hf13": [10.6, 7.4, 10.25], "Hf14": [1.67, 0.65, 8.97], "Hf15": [11.44, 4.19, 10.3], "Hf16": [1.64, 0.44, 5.53], "O20": [2.36, 2.33, 4.82], "O24": [2.77, 3.98, 1.2], "O25": [3.52, 7.85, -0.49], "O28": [2.57, 6.64, 7.54], "O29": [1.26, 7.57, 10.09], "O32": [4.96, 6.41, 8.66], "O33": [0.69, 6.32, 2.41], "O36": [8.67, 7.35, 10.51], "O37": [-0.15, 2.83, 3.14], "O38": [5.92, 6.62, 3.37], "O39": [10.89, 5.3, 5.9], "O41": [11.5, 2.1, 6.25], "O42": [5.83, 10.81, 7.55], "O43": [2.5, 1.63, 7.35], "O45": [1.75, -0.72, 7.21], "O46": [10.32, 8.83, 8.89], "O48": [0.65, 8.15, 6.94], "O50": [1.61, 0.13, 11.16], "O51": [8.3, 6.04, 4.32], "O52": [4.61, 5.34, 5.33], "O53": [1.85, 9.42, 4.45], "O57": [8.15, 9.85, 6.91], "O58": [7.2, 3.26, 8.77], "O59": [1.93, 4.61, 10.12], "O61": [4.29, 4.61, 10.31], "O62": [3.32, 6.45, 3.03], "O65": [11.37, 5.96, 8.9], "O66": [4.22, 10.05, 0.58], "O68": [11.0, 5.86, 11.53], "O70": [12.26, 10.43, 9.36], "O71": [4.93, 2.08, 5.82], "O73": [10.96, 10.78, 7.05], "O74": [6.96, 5.47, 10.83], "O75": [1.95, 4.46, 3.8], "O78": [3.51, -0.1, 5.26], "O79": [6.44, 10.87, 4.94], "O83": [5.02, 3.86, 2.87], "O84": [5.76, 9.04, 9.57], "O85": [4.54, 1.36, 3.36], "O86": [2.37, 1.56, 1.82], "O88": [1.57, 6.76, 4.98], "O89": [11.37, 3.56, 0.87], "O90": [6.92, 5.3, 7.06], "Si92": [7.02, 10.92, 6.47], "Si93": [3.08, 3.67, 10.87], "Si94": [1.81, 6.07, 3.5], "Si100": [4.79, 8.81, -0.24], "Si102": [11.41, 9.7, 8.13], "Si105": [4.51, 6.44, 4.1], "Si106": [4.78, 0.75, 4.81], "Si107": [7.39, 6.07, 2.99], "Sn108": [10.65, 5.46, 2.22]}}]}